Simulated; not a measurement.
{"formula": "SrMn(SO4)2", "space_group": "R-3", "property": "band gap and magnetic moments under pressure", "method": {"name": "r²SCAN+U (U = 1.7 eV on Mn), from cells of slightly less and more volume with the shape and atoms relaxed, at 0 K", "program": "dft", "known_error": "In our tests of r²SCAN on nine mostly stiff crystals without moments, the gap's dE/d ln V was on average 1.0 eV from the measured one and its dE/dP 7 meV per GPa, though a soft crystal's error per GPa can be many times that, and those tests say nothing of a magnet's slopes."}, "notes": ["The remaining notes are on the crystal's structure and ground state.", "In our tests on oxides of divalent Mn or Ni, the gap in r²SCAN with a U was mostly too narrow, by up to 1.8 eV.", "r²SCAN+U can choose the wrong magnetic order, or give one to a crystal that really has none."], "caution": "The crystal's structure or ground state is in some doubt; see the notes after the results.", "structure": {"cell": {"a": 4.851, "c": 21.482}, "sites": [["Sr", "3a", 0, 0, 0], ["Mn", "3b", 0, 0, 0.5], ["S", "6c", 0, 0, 0.2498], ["O", "6c", 0, 0, 0.3188], ["O", "18f", 0.0045, 0.2923, 0.7716]], "relaxed_in": "r²SCAN+U (U = 1.7 eV on Mn)", "starting_structure": "a calculated one from the Alexandria database"}, "values": {"gap_slope_with_pressure_meV_per_GPa": 37.5, "gap_slope_with_log_volume_eV": -2.35, "least_direct_gap_slope_with_log_volume_eV": -2.54, "log_moment_slope_with_log_volume": 0.0, "hydrostatic_bulk_modulus_GPa": 62.8}, "ground_state": {"method": "r²SCAN+U", "program": "dft", "energy_above_hull_meV_per_atom": 23, "band_gap_eV": 5.17, "magnetic_order": "ferromagnetic", "kind_of_order_is_decided_in_this_method": false}, "notes_on_the_results": {"notes": ["With 2% less and more volume (steps of 0.02 in ln V), and the shape and atoms relaxed, in the same magnetic order, the pressure changes by +1.33 and −1.18 GPa, which is a bulk modulus of 62.8 GPa. Each 1% of volume changes a by 0.24% and c by 0.53%.", "The r²SCAN+U gap changes by +46 meV when squeezed and by −49 meV when stretched, so dE/d ln V is −2.35 eV and dE/dP is 37.5 meV per GPa.", "The least direct gap changes by +49 meV when squeezed and by −53 meV when stretched, so its dE/d ln V is −2.54 eV and its dE/dP is 40.5 meV per GPa.", "The integral of the spin density's size, which is 0.42 μB per atom, changes by 0.00% when squeezed and by 0.00% when stretched, so d ln m/d ln V is 0.00. The net moment doesn't change.", "The remaining notes are on the crystal's structure and ground state.", "The magnetic order is undecided, since the lowest states are too close to rank with confidence.", "The gap depends on the order: in r²SCAN+U and on the same k-points, another state, with opposed spins and no net moment, has a gap that is 0.19 eV wider."]}, "run_times": {"this_property": ["r²SCAN+U relaxation in a fixed cell, 5 runs (12 atoms, 256 k-points, spin-polarised): from 12 s (2 steps) to 37 s (4 steps) on 16 vCPUs (Intel Xeon), summing to 1.9 min.", "r²SCAN+U single point with band energies, 3 runs (12 atoms, 256 k-points, bands at 50 k-points, spin-polarised): 17 to 22 s each on 16 vCPUs (Intel Xeon), summing to 59 s.", "Together these used 46 vCPU-minutes."]}}